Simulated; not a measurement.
{"formula": "SrV2O5", "space_group": "Pmmn", "property": "relaxed structure and formation energy", "method": {"name": "r²SCAN+U (U = 1 eV on V)", "program": "dft", "known_error": "On oxides and halides with a U in our tests, it missed measured formation enthalpies by 0.03 eV per atom and volumes by 1% on average. Its competing phases and elements may have used any of our builds. Put on one zero, their energies agreed within 0.13 meV per atom in nine of ten, but about one magnetic run in fifty ended in another state."}, "notes": ["A learned potential took the relaxation's first steps, and DFT finished it. No distortion of lower symmetry was looked for, except any that an order of spins or orbitals brings, so the crystal may be unstable against one.", "The hull is built from a list of measured and predicted phases of these elements, in the same method. Most of those were relaxed by a learned potential and then loosely by DFT, which in a few left the potential's cell as it was.", "The energies of the metals with a U, and of O₂, F₂ and Cl₂, each have a shift that is fitted to measured formation enthalpies.", "A label such as O1 counts that element's sites, in the structure's order.", "The formation energy is relative to fcc Sr (ferromagnetic in r²SCAN, unlike the real metal; the moments lower that metal by about 8 meV per Sr atom), V's fitted energy and O₂'s fitted energy.", "Our list of phases has no other structure of this formula, so none was compared.", "In our tests on six oxides and oxyhalides of Ti or V with one d electron, the gap in r²SCAN with a U was 0.1 to 0.7 eV too narrow in three, but about 0.8 too wide in the three whose measured gaps are only 0.1 to 0.2 eV.", "r²SCAN+U can choose the wrong magnetic order, or give one to a crystal that really has none.", "A U can give moments to a compound with one d electron that really has none, as it does the metal SrVO₃, and VO₂, whose ions really pair."], "caution": "Some of these results are doubtful; see the notes after them.", "structure": {"origin_choice": 2, "cell": {"a": 3.706, "b": 11.216, "c": 5.135}, "sites": [["Sr", "2a", 0.25, 0.25, 0.1325], ["V", "4e", 0.25, 0.5954, 0.3932], ["O", "2b", 0.25, 0.75, 0.5469], ["O", "4e", 0.25, 0.0738, 0.4841], ["O", "4e", 0.25, 0.617, 0.0757]], "relaxed_in": "r²SCAN+U (U = 1 eV on V)", "before_relaxation": {"source": "a calculated one from the Open Quantum Materials Database", "space_group": "Pmmn", "origin_choice": 2, "cell": {"a": 3.731, "b": 11.358, "c": 5.092}, "sites": [["Sr", "2a", 0.25, 0.25, 0.1283], ["V", "4e", 0.25, 0.595, 0.3945], ["O", "2b", 0.25, 0.75, 0.5488], ["O", "4e", 0.25, 0.0749, 0.4813], ["O", "4e", 0.25, 0.6162, 0.0669]]}}, "values": {"formation_energy_eV_per_atom": -2.811, "energy_above_hull_meV_per_atom": 0, "band_gap_eV": 1.69, "gap_is_direct": false, "least_direct_gap_eV": 1.73, "density_g_per_cm3": 4.19, "volume_Å3_per_atom": 13.34, "magnetic_order": "antiferromagnetic", "kind_of_order_is_decided_in_this_method": true, "net_moment_μB_per_formula_unit": 0.0, "dimensions_of_bonding": 3, "is_polar": false, "nearest_neighbours_Å": {"V–O": 1.65, "Sr–O": 2.48}, "neighbours": {"Sr": "8 O (2 at 2.48, 4 at 2.61 and 2 at 2.68 Å)", "V": "5 O (1 at 1.65 and 4 at 1.91 to 1.97 Å) [VO₅ square pyramid]", "O1": "2 V at 1.91 Å (131° apart) and 2 Sr at 2.48 Å", "O2": "3 V (1 at 1.95 and 2 at 1.97 Å) and 1 Sr at 2.68 Å", "O3": "1 V at 1.65 Å and 2 Sr at 2.61 Å"}, "shortest_distances_of_other_pairs_Å": {"V–V": 3.04, "Sr–V": 3.52, "Sr–Sr": 3.71}, "lowest_mixture_of_other_formulas": [{"formula": "V3O5", "space_group": "P-1", "share_of_atoms": 0.4, "formation_energy_eV_per_atom": -2.519, "structure_is_from": "the Materials Project"}, {"formula": "Sr3V2O8", "space_group": "R-3m", "share_of_atoms": 0.325, "formation_energy_eV_per_atom": -3.057, "structure_is_from": "the Materials Project"}, {"formula": "Sr2V2O7", "space_group": "P-1", "share_of_atoms": 0.275, "formation_energy_eV_per_atom": -2.94, "structure_is_from": "the Materials Project"}], "energy_above_that_mixture_meV_per_atom": -1}, "notes_on_the_results": {"notes": ["Through its 8 O, Sr shares faces with 2 Sr, edges with 4 V, and corners with 6 V. Through its 5 O, V shares edges with 2 Sr and 2 V, and corners with 3 Sr and 3 V (V–O–V 131 to 140°).", "The relaxed crystal is itself among the listed phases, one built by analogy with a form of CaV₂O₅.", "Occupations of the d shells' natural orbitals, out of 1 for each spin, with U = 1 eV on V: V, majority 0.98, 0.35, 0.29, 0.27, 0.26 and minority 0.30, 0.25, 0.23, 0.22, 0.11.", "The electrons with a U may settle in several states, and this is the lowest that a search found in this cell.", "The band gap is indirect, from a point near k = (0.48, 0.44, 0.03) to a point near k = (0.35, 0.01, 0.02). The least direct gap lies at a point near k = (0.38, 0, 0). Here k is in the reciprocal axes of the conventional cell."]}, "run_times": {"relaxation_and_ground_state": ["The learned potential PET-OMat, first guess at the structure, which DFT may not use (16 atoms): 9 s on 4 vCPUs (AMD EPYC).", "r²SCAN+U single point, 18 runs: from 5 s (16 atoms, 24 k-points, spin-polarised, light settings) to 40 s (16 atoms, 192 k-points, spin-polarised) on 4 vCPUs, summing to 5.0 min.", "r²SCAN+U single point, 4 runs (32 atoms, spin-polarised, light settings): from 7 s (24 k-points) to 15 s (18 k-points) on 16 vCPUs (AMD EPYC), summing to 38 s.", "r²SCAN+U search for the lowest filling of the orbitals, 2 runs (16 atoms, 18 k-points, spin-polarised, light settings): 8 to 31 s each on 4 vCPUs.", "r²SCAN+U relaxation, 2 runs (16 atoms, 36 k-points, spin-polarised): 19 s (6 steps) and 32 s (8 steps) on 4 vCPUs (Intel Xeon 6975P-C).", "r²SCAN+U single point with band energies, 3 runs (16 atoms, 192 k-points, spin-polarised): from 21 s (bands at 33 k-points) to 39 s (bands at 114 k-points) on 4 vCPUs (AMD EPYC), summing to 92 s.", "Together these used 43 vCPU-minutes."]}}